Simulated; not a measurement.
{"formula": "Ca8Mg2Pt", "space_group": "C2/m", "property": "orbital make-up of the electronic states", "method": {"name": "r²SCAN, with Löwdin's projections of the states", "program": "our DFT code", "known_error": "In our tests on 61 crystals, our DFT code and VASP agreed within 0.05 eV on a centre and 1 point on a share nine times in ten, but another choice of orbitals often changes a share by 10 to 60% of itself, and typically moves a centre by 0.1 eV, or by 0.3 for an early metal's d and 0.7 for a metal's p."}, "notes": ["Our DFT code projects the states on free atoms' orbitals, made orthogonal by Löwdin's method, and our own script averages over energy, so counts and shares are approximate.", "A shell's centre is the mean energy of the middle 80% of its filled states, over all its element's atoms, and its marks are the means around their 10% and 90% points. Its count includes its share of the bonds, so a formally empty shell has one too.", "Energies are from the Fermi level, and states are counted down to −12 eV. A shell may have gaps between its marks, so its centre is a mean and needn't be a level. Weight in a distant band can pull a mark far out, and the centre too.", "Densities of states are of both spins, and are converged to about 5%, except beside narrow peaks and in dips. Those at the Fermi level are averaged over about 0.1 eV, so beside a steep edge they take in its tail.", "The rest of the states lies in shells that aren't named, such as most elements' outer s, or in no orbital, as between the atoms. Most metals' empty p shells aren't projected on, so their neighbours' counts and shares take in part of that weight.", "The empty d shell of Ca is projected on for the shares, and not for the counts.", "The d shell of Ca is wide enough to take in part of the neighbours' states, so its weight at the Fermi level can be too high.", "These states are calculated without spin–orbit coupling, which would split Pt 5d."], "structure": {"cell": {"a": 19.445, "b": 5.695, "c": 7.212, "beta": 110.12}, "sites": [["Ca", "4i", 0.0912, 0, 0.4099], ["Ca", "4i", 0.1391, 0, 0.9515], ["Ca", "4i", 0.2913, 0, 0.7146], ["Ca", "4i", 0.4844, 0, 0.2121], ["Mg", "4i", 0.3186, 0, 0.2749], ["Pt", "2a", 0, 0, 0]], "relaxed_in": "r²SCAN", "starting_structure": "a calculated one from the Alexandria database"}, "values": {"filled_shells": {"Pt 5d": {"electrons_per_atom": 9.5, "centre_eV": -3.07, "lower_mark_eV": -3.2, "upper_mark_eV": -2.9}}, "states_at_the_fermi_level_per_eV_per_atom": 1.01, "mean_states_per_eV_per_atom_in_ranges_from_the_fermi_level": {"−1.5 to 0 eV": 0.59, "−0.3 to 0 eV": 0.87, "0 to 0.3 eV": 1.02, "0 to 1.5 eV": 0.94}, "shares_at_the_fermi_level_percent": {"Ca 3d": 63, "Pt 5d": 1, "the rest": 36}, "states_at_the_fermi_level_per_eV_per_atom_of_its_element": {"Ca 3d": 0.87, "Pt 5d": 0.086}}, "ground_state": {"method": "r²SCAN", "program": "our DFT code", "energy_above_hull_meV_per_atom": 59, "magnetic_order": "none"}, "notes_on_the_results": {"notes": ["Within 1.5 eV of the Fermi level the density of states, per eV and atom and averaged over about 0.1 eV, is highest (1.11) at the upper end of that range. Within 1.5 eV of the Fermi level it is lowest (0.37) at −1.45 eV."]}, "run_times": {"this_property": ["Our DFT code, r²SCAN single point with density of states, 2 runs (11 atoms, 294 k-points, 1,440-point k-mesh for the density of states): 63 to 70 s each on 16 vCPUs (AMD EPYC).", "Of these, the runs added for the analysis of the shells (methods run: r²SCAN) used 17 vCPU-minutes.", "Of these, the runs added for the analysis of the Fermi level (methods run: r²SCAN) used 19 vCPU-minutes.", "A calculation may also rest on runs that weren't added for it."]}}